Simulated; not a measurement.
{"formula": "GdPSe2S2", "space_group": "P-1", "property": "refractive index and optical absorption", "method": {"name": "r²SCAN+rVV10 by independent particles, moved to HSE06's gap, without excitons, local fields, phonons or spin–orbit coupling", "program": "dft", "known_error": "We have no test on magnets, and in our tests on 54 other crystals with direct gaps over 1.2 eV, it missed the refractive index measured below the gap by 3% on average."}, "notes": ["In a magnet one shift for all transitions is crude, and those within an ion's own shell, which colour many such crystals, are missing. Local fields would lower the index and the absorption most for light polarised perpendicular to its layers. In our tests on four layered semiconductors, that index less the one within the layers was 0.2 to 0.6 too high, so a large birefringence may be half the real one, and a small one many times too small or of the wrong sign. r²SCAN+rVV10 misplaces the f levels of Gd, so the transitions from or to them are unreliable.", "The onsets share the error of HSE06's gap. In our tests on 150 semiconductors to which it gave 1 to 4 eV, HSE06 missed the measured gap by 0.3 eV on average, and was up to about 1 eV too narrow in ionic ones.", "The remaining notes are on the crystal's structure and ground state.", "The gap in r²SCAN+rVV10 is typically 20 to 30% too narrow, by our tests.", "r²SCAN+rVV10 can choose the wrong magnetic order, or give one to a crystal that really has none."], "caution": "The crystal's structure or ground state is in some doubt; see the notes after the results.", "structure": {"cell": {"a": 6.568, "b": 6.722, "c": 6.89, "alpha": 86.52, "beta": 86.98, "gamma": 85.34}, "sites": [["Gd", "2i", 0.2074, 0.2112, 0.0677], ["P", "2i", 0.3025, 0.7617, 0.7925], ["Se", "2i", 0.1092, 0.5164, 0.742], ["Se", "2i", 0.3733, 0.7617, 0.1059], ["S", "2i", 0.1036, 0.0107, 0.7408], ["S", "2i", 0.4427, 0.247, 0.3804]], "relaxed_in": "r²SCAN+rVV10", "starting_structure": "a calculated one from the Open Quantum Materials Database"}, "values": {"refractive_index_at_long_wavelengths": 2.45, "electronic_permittivity": 6.0, "refractive_index_at_589_nm": 2.6, "refractive_index_at_589_nm_by_polarisation": {"at 24° from c": 2.49, "at 28° from b": 2.61, "at 14° from a": 2.69}, "birefringence_at_long_wavelengths": 0.161, "birefringence_at_589_nm": 0.202, "abbe_number": null, "onset_of_direct_absorption_at_1_per_μm_eV": 3.02, "onset_above_band_gap_eV": 0.4, "onset_of_direct_absorption_at_10_per_μm_eV": 3.44, "direct_absorption_at_589_nm_per_μm": 0, "efficiency_of_an_ideal_solar_cell_0.5_μm_thick_by_direct_absorption_percent": 4.7}, "ground_state": {"method": "r²SCAN+rVV10", "program": "dft", "energy_above_hull_meV_per_atom": 11, "magnetic_order": "antiferromagnetic", "kind_of_order_is_decided_in_this_method": false}, "notes_on_the_results": {"notes": ["Every transition is moved up by 0.61 eV, which makes the least direct gap 2.73 eV, as in HSE06. The band gap in HSE06 is 2.61 eV, and without phonons nothing is absorbed between the two.", "The transition across r²SCAN+rVV10's least direct gap is forbidden or nearly so: its Kane energy 2|p|²/m is under 0.01 eV. The first transition at that point whose mean Kane energy is 1 eV or more lies 1.12 eV higher.", "Some polarisation reaches 1 per μm at 2.83 eV, and at 3.16 eV all of them do, a spread of 0.33 eV. The first polarisation lies at 44° from b and the last at 39° from c, 87° apart. In between, the strongest absorption falls back to 1.1 per μm, at 2.90 eV.", "Up to 10 eV, the mean ε₂, smoothed by 0.1 eV, has peaks of 8.3 at 5.7 eV and 8.4 at 7.2 eV.", "The mean index rises by 0.1327 from 656 to 486 nm, for an Abbe number of 12.0, which doesn't count, since the crystal absorbs at or near those wavelengths.", "Sunlight (AM1.5G) offers 4.9 mA/cm² above the band gap of 2.61 eV, of which a film 500 nm thick on a mirror, with no reflection at its front, absorbs 2.2 by direct transitions. With only the radiative loss of a perfect absorber with that gap, a film's efficiency would be 4.7%.", "The remaining notes are on the crystal's structure and ground state.", "The magnetic order is undecided, since the lowest states are too close to rank with confidence.", "The gap depends on the order: in r²SCAN+rVV10 and on the same k-points, another state, with a net moment of 7.0 μB per formula unit, has a gap that is 0.11 eV narrower."]}, "run_times": {"this_property": ["HSE06 single point with band energies (24 atoms, 12 k-points, bands at 10 k-points, spin-polarised): 77 s on 32 vCPUs (Intel Xeon).", "r²SCAN+rVV10 single point with independent-particle optics (24 atoms, 64 k-points, 292 bands, k·p interpolation between the k-points, spin-polarised): 2.1 min on 16 vCPUs (AMD EPYC).", "r²SCAN+rVV10 single point with independent-particle optics (24 atoms, 64 k-points, 1 k-point for the optics, 90 empty bands, spin-polarised): 4.9 min on 16 vCPUs (Intel Xeon).", "Together these used 2.6 vCPU-hours."]}}